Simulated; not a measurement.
{"formula": "Cu3Sn", "space_group": "P6_3/mmc", "property": "dilute substitutional solute", "of": {"solute": "Al"}, "method": {"name": "r²SCAN supercell, relaxed in a fixed cell and corrected for its strain", "program": "dft", "known_error": "In pure non-magnetic metals, plain r²SCAN missed 22 measured heats of solution by 0.13 eV on average and up to 0.5, 32 changes of volume by 0.6 Å³ and up to 3.8, with transition metals' the worst, and 18 bindings with a vacancy by 0.07 eV and up to 0.2, and all three heats at saturation were 0.3 to 0.7 eV too high; no compound was checked."}, "notes": ["One atom of Al took the place of one of Sn or Cu in a supercell of 48 atoms that repeats every 9.5 Å, and the atoms were relaxed in the fixed cell. Each of two unlike sites was calculated.", "The values leave out spin–orbit coupling.", "The remaining notes are on the crystal's structure and ground state.", "r²SCAN puts grey tin, the reference for Sn, about 0.1 eV per atom too far below white tin, the metal (against the real difference in Mehl et al., arXiv:2010.07168). So a metal's formation energy can be about 0.1 eV too high for each Sn atom, as our fit to measured intermetallics also finds, with a wide scatter. That changes its energy above the hull only where elemental Sn is a competing phase."], "structure": {"cell": {"a": 5.512, "c": 4.27}, "sites": [["Cu", "6h", 0.8446, 0.6892, 0.25], ["Sn", "2c", "1/3", "2/3", 0.25]], "relaxed_in": "r²SCAN", "starting_structure": "a calculated one from the Materials Project"}, "values": {"replaces": "Sn", "heat_of_solution_from_its_element_eV": -0.69, "chemical_potential_of_the_replaced_atom_for_that_heat_from_its_element_eV": 0.0, "heat_of_solution_at_saturation_eV": 0.12, "change_of_volume_Å3_per_solute_atom": -7.2}, "ground_state": {"method": "r²SCAN", "program": "dft", "energy_above_hull_meV_per_atom": 26, "magnetic_order": "none"}, "notes_on_the_results": {"notes": ["Its heat of solution on Sn is −0.69 eV, counted from fcc Al (space group Fm-3m), so dissolving it gives off heat. By these energies the host lies above a mixture of other phases, and so can't grow in equilibrium. The conditions that those would set stand in for its growth, with a chemical potential, counted from the element at 0 K, of 0.00 eV for Sn. The heat would be 0.11 eV on Cu. At saturation the heat on Sn is 0.12 eV, with chemical potentials, counted from the elements at 0 K, of −0.82 eV for Al and 0.00 eV for Sn, in equilibrium with elemental Cu, elemental Sn and solid Cu₅Al from Alexandria. That heat depends on how stable solid Cu₅Al really is, for which only a predicted structure was used. The higher the heat at saturation, the less dissolves. The host lies 26 meV per atom above its competing phases of other formulas, and is taken as level with them for the chemical potentials, which is a convention: setting them by the host and some of those phases could move a heat by many times that much.", "With the Al on Sn, relaxing moves the nearest atoms: 12 Cu by 0.10 Å inwards. The Al stays on the site, and as nearest neighbours has 12 Cu at 2.62 to 2.66 Å. By the cell's stress and the host's bulk modulus, each atom of Al would shrink the crystal by 7.2 Å³, or 52% of a mean atom's volume. For the fixed cell's strain, 0.02 eV has been taken off its energy there. This state has no moments, and no run started with one on the solute.", "On Cu the Al would change the volume by +4.6 Å³, and has 8 Cu at 2.52 to 3.00 Å and 4 Sn at 2.87 Å.", "No site between the atoms was calculated. Each cell was relaxed again after the Al had been pushed 0.3 Å off its place, so that no symmetry could hold it. That gained no more than 0.02 eV. A lower form may still have been missed. Zero-point motion and the entropy of vibrations are left out."]}, "run_times": {"this_property": ["Choice of a supercell: 2 s on 16 vCPUs (Intel Xeon).", "r²SCAN single point, 3 runs (8 atoms, 1,296 k-points): 19 to 21 s each on 4 vCPUs (AMD EPYC), summing to 59 s.", "r²SCAN single point, 4 runs (48 atoms): from 49 s (3×3×3 k-mesh, spin-polarised) to 5.9 min (6×6×6 k-mesh) on 16 vCPUs (AMD EPYC), summing to 10 min.", "r²SCAN relaxation in a fixed cell, 6 runs (48 atoms, 3×3×3 k-mesh): from 36 s (4 steps) to 99 s (5 steps) on 16 vCPUs (AMD EPYC), summing to 7.1 min.", "Together these used 4.7 vCPU-hours.", "Its runs, timed or not, include those on the perfect crystal, but not any shared ones behind its elements' energies and its competing phases."]}}